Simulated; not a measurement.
{"formula": "Ni3PtTe8", "space_group": "C2/m", "property": "relaxed structure and formation energy", "method": {"name": "r²SCAN+rVV10", "program": "dft", "known_error": "On layered crystals in our tests, it missed measured formation enthalpies by 0.08 eV per atom and volumes by 1.9% on average. Its competing phases and elements may have used any of our builds. Put on one zero, their energies agreed within 0.13 meV per atom in nine of ten, but about one magnetic run in fifty ended in another state."}, "notes": ["A learned potential took the relaxation's first steps, and DFT finished it. No distortion of lower symmetry was looked for, except any that an order of spins or orbitals brings, so the crystal may be unstable against one.", "The values with spin–orbit coupling rest on a further run, with no atom moved. All the others leave it out.", "The hull is built from a list of measured and predicted phases of these elements, in the same method. Most of those were relaxed by a learned potential and then loosely by DFT, which in a few left the potential's cell as it was.", "In our tests the cohesive energies of 22 transition metals missed by 0.4 eV per atom on average, and a compound carries its elements' errors in proportion.", "The states at the Fermi level are averaged over about 0.1 eV.", "A label such as Ni1 counts that element's sites, in the structure's order.", "The formation energy is relative to ferromagnetic fcc Ni, fcc Pt and trigonal Te.", "Our list of phases has no other structure of this formula, so none was compared.", "This is the lowest state found from eight collinear starts."], "caution": "Some of these results are doubtful; see the notes after them.", "structure": {"cell": {"a": 10.575, "b": 7.806, "c": 8.565, "beta": 127.85}, "sites": [["Ni", "2a", 0, 0, 0], ["Ni", "4f", 0.25, 0.25, 0.5], ["Pt", "2b", 0, 0.5, 0], ["Te", "4i", 0.044, 0, 0.3338], ["Te", "4i", 0.4498, 0, 0.6546], ["Te", "8j", 0.2112, 0.2422, 0.1697]], "relaxed_in": "r²SCAN+rVV10", "before_relaxation": {"source": "a calculated one from the Alexandria database", "space_group": "C2/m", "cell": {"a": 10.617, "b": 7.893, "c": 8.631, "beta": 127.53}, "sites": [["Ni", "2a", 0, 0, 0], ["Ni", "4f", 0.25, 0.25, 0.5], ["Pt", "2b", 0, 0.5, 0], ["Te", "4i", 0.0442, 0, 0.3348], ["Te", "4i", 0.4492, 0, 0.654], ["Te", "8j", 0.2107, 0.2416, 0.1695]]}}, "values": {"formation_energy_eV_per_atom": -0.281, "energy_above_hull_meV_per_atom": 9, "cohesive_energy_eV_per_atom": 3.69, "band_gap_eV": 0.0, "states_at_fermi_level_per_eV_per_atom": 0.52, "unenhanced_sommerfeld_coefficient_mJ_per_K2_per_mol_of_atoms": 1.22, "density_g_per_cm3": 8.28, "volume_Å3_per_atom": 23.26, "magnetic_order": "none", "kind_of_order_is_decided_in_this_method": false, "formation_energy_with_spin_orbit_eV_per_atom": -0.274, "band_gap_with_spin_orbit_eV": 0.0, "states_at_fermi_level_with_spin_orbit_per_eV_per_atom": 0.53, "dimensions_of_bonding": 2, "is_polar": false, "nearest_neighbours_Å": {"Ni–Te": 2.57, "Pt–Te": 2.67}, "neighbours": {"Ni1": "6 Te (4 at 2.59 and 2 at 2.60 Å) [NiTe₆ octahedron, angles 83 to 97°]", "Ni2": "6 Te (2 at 2.57 and 4 at 2.60 Å) [NiTe₆ octahedron, angles 82 to 98°]", "Pt": "6 Te (2 at 2.67 and 4 at 2.68 Å) [PtTe₆ octahedron, angles 82 to 98°]", "Te1": "3 Ni at 2.60 Å", "Te2": "2 Ni at 2.57 Å and 1 Pt at 2.67 Å", "Te3": "2 Ni at 2.59 and 2.60 Å and 1 Pt at 2.68 Å"}, "shortest_distances_of_other_pairs_Å": {"Ni–Ni": 3.9, "Ni–Pt": 3.9}, "lowest_mixture_of_other_formulas": [{"formula": "NiTe2", "space_group": "P-3m1", "share_of_atoms": 0.75, "formation_energy_eV_per_atom": -0.245, "structure_is_from": "the Materials Project"}, {"formula": "PtTe2", "space_group": "P-3m1", "share_of_atoms": 0.25, "formation_energy_eV_per_atom": -0.427, "structure_is_from": "the Materials Project"}], "energy_above_that_mixture_meV_per_atom": 9}, "notes_on_the_results": {"notes": ["Through its 6 Te, each Ni shares edges with 4 Ni and 2 Pt. Through its 6 Te, Pt shares edges with 6 Ni.", "The strongest bonds, judged by their lengths, form layers, and the shortest contact between those is Te–Te at 3.40 Å.", "The relaxed crystal is itself among the listed phases, one from Alexandria.", "The magnetic order is undecided, since the lowest states are too close to rank with confidence. One of them has a net moment of 0.3 μB per formula unit, and the values are for another."]}, "run_times": {"relaxation_and_ground_state": ["The learned potential PET-OMat, first guess at the structure, which DFT may not use (12 atoms): 9 s on 4 vCPUs (AMD EPYC).", "r²SCAN+rVV10 single point (12 atoms, 36 k-points, spin-polarised): 19 s on 4 vCPUs (AMD EPYC).", "r²SCAN+rVV10 single point, 9 runs (light settings): from 5 s (12 atoms, 128 k-points) to 74 s (24 atoms, 64 k-points, spin-polarised) on 16 vCPUs (AMD EPYC), summing to 4.5 min.", "r²SCAN+rVV10 relaxation, 2 runs (12 atoms): 25 s (336 k-points, 4 steps) and 27 s (150 k-points, 7 steps) on 16 vCPUs (AMD EPYC).", "r²SCAN+rVV10 single point with band energies (12 atoms, 175 k-points, bands at 227 k-points): 28 s on 16 vCPUs (AMD EPYC).", "r²SCAN+rVV10 single point with density of states (12 atoms, 75 k-points, 600-point k-mesh for the density of states): 18 s on 16 vCPUs (AMD EPYC).", "r²SCAN+rVV10+SOC single point with density of states (12 atoms, 75 k-points, 600-point k-mesh for the density of states): 68 s on 16 vCPUs (AMD EPYC).", "Together these used 2.0 vCPU-hours."]}}